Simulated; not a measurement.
{"formula": "ThSi", "space_group": "Pnma", "property": "a structure, formation energy and energy above competing phases from up to four learned potentials", "method": {"name": "a look by learned potentials, starting from the crystal as relaxed in r²SCAN", "program": "UPET 0.3.1; MACE 0.3.16; ASE 3.30", "run_in": "the learned potential PET-MAD", "as_run": ["Learned potentials relaxed the crystal again, with its symmetry kept, so the structure and all values here come from their relaxations and not from DFT's. They give no moments and no gap. This is PET-MAD's structure."], "in_general": "Up to four learned potentials, and not DFT, relax the crystal, its elements and its likeliest competing phases: PET-MAD 1.6 and PET-OMATPES, which learned r²SCAN, and PET-OMat and MACE-MPA-0, which learned PBE. The first that suits it gives the values. None has dispersion or tells magnetic orders apart. For nine in ten dense, nonmagnetic crystals, volume was within 1% of r²SCAN's, and energy above competing phases within 25 meV per atom. ASE relaxes each structure, and our own scripts compare their energies. A gas is taken as a solid, with a fixed correction to r²SCAN's gas in the potentials that learned that functional."}, "notes": ["potential | learned from | space group | volume (Å³ per atom) | formation energy (eV per atom) | height above the lowest mixture (meV per atom) | height above the formula's lowest other listed structure (meV per atom)", "Fixed settings of the potentials' relaxations of a crystal and its competing phases, unless a run says otherwise: BFGS moves the atoms and the cell together, in steps of up to 0.15 Å, until the forces are under 0.003 eV/Å or ten energies in a row lie within 0.04 meV per atom. It stops after 300 steps, or fewer in a cell of over 20 atoms, and has then settled only if its energy moved by under 2 meV per atom in the last fifth of those steps."], "caution": "Some of these results are doubtful; see the notes after them.", "structure": {"cell": {"a": 7.99, "b": 4.127, "c": 5.917}, "sites": [["Th", "4c", 0.18, 0.25, 0.1236], ["Si", "4c", 0.0379, 0.25, 0.6262]], "relaxed_in": "r²SCAN", "starting_structure": "a measured one from the Crystallography Open Database"}, "values": {"volume_in_a_learned_potential_at_its_own_relaxed_structure_in_Å³_per_atom": 23.56, "formation_energy_in_a_learned_potential_at_its_own_relaxed_structures_in_eV_per_atom": -0.762, "energy_above_competing_phases_in_a_learned_potential_at_its_own_relaxed_structures_in_meV_per_atom": -44}, "notes_on_the_results": {"notes": ["Learned potentials relaxed the crystal again, with its symmetry kept, so the structure and all values here come from their relaxations and not from DFT's. They give no moments and no gap. This is PET-MAD's structure.", "Relaxed ThSi: space group Pnma, 8 atoms in the primitive cell, 23.56 Å³ per atom, 9.17 g/cm³", "{\"group\": \"Pnma\", \"cell\": {\"a\": 7.97, \"b\": 4.034, \"c\": 5.861}, \"sites\": [[\"Th\", \"4c\", 0.1762, 0.25, 0.1159], [\"Si\", \"4c\", 0.0387, 0.25, 0.622]]}", "Neighbours: Th has 7 Si at 3.04 to 3.21 Å and 6 Th (2 at 3.72 and 4 at 3.75 Å). Si has 2 Si at 2.55 Å (105° apart) and 7 Th at 3.04 to 3.21 Å.", "PET-MAD | r²SCAN | Pnma | 23.56 | −0.762 | −44 | −6", "PET-OMATPES | r²SCAN | Pnma | 24.43 | −0.728 | −27 | −6", "PET-OMat | PBE | Pnma | 24.32 | −0.694 | −28 | −13", "MACE-MPA-0 | PBE | Pnma | 23.87 | −0.708 | −35 | −17", "Each potential's energies are on its own scale. It relaxed the elements too, and the listed phases that were likeliest to compete: 7 compounds of other formulas and 2 other structures of this formula. In PET-MAD the energy above these competing phases is −44 meV per atom, which is the height above the mixture.", "In PET-MAD and PET-OMATPES, the lowest mixture is 55% Th₅Si₆ (from Alexandria, space group Cmmm) and 45% Th₅Si₄ (structure by analogy, space group P4_12_12), by atoms. In PET-OMat and MACE-MPA-0, it is 69% Th₅Si₆ (from Alexandria, space group Cmmm) and 31% Th₃Si₂ (from the Materials Project, space group P4/mbm), by atoms. In each potential, the formula's lowest other listed structure is ThSi (structure by analogy, space group Cmcm).", "The two that learned r²SCAN differ by 4% in volume, so the structure above is doubtful, and the other's may be the nearer to r²SCAN's own.", "Relaxing the crystal took 17 steps in PET-MAD, 17 steps in PET-OMATPES (from PET-MAD's result), 10 steps in PET-OMat and 11 steps in MACE-MPA-0."], "on_the_method": {"caveats": ["The two that learned r²SCAN differ by 4% in volume, so the structure above is doubtful, and the other's may be the nearer to r²SCAN's own."]}}, "run_times": {"this_calculation": ["The learned potentials MACE-MPA-0, PET-MAD, PET-OMat and PET-OMATPES, relaxation in each, 14 runs: from 15 s (8 atoms) to 53 s (36 atoms) on 4 vCPUs, summing to 6.5 min."]}}